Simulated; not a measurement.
{"formula": "La3Ga3Si", "space_group": "Imm2", "property": "electric field gradients and quadrupole couplings", "method": {"name": "r²SCAN", "program": "dft", "known_error": "These runs use the DFT code's usual PAW data, as the ground state did."}, "notes": ["The gradients are for atoms at rest. Vzz is the tensor's principal value of largest size. A coupling is the size of eQVzz/h, for the isotope's tabulated quadrupole moment Q (Stone, IAEA, INDC(NDS)-0833, 2021). A site's number counts its element's sites in the structure's order.", "At La1, La2, La3 and Si, a coarser mesh of k-points may change the gradient by up to a quarter, or by 0.04 × 10²¹ V/m² where it is small.", "The gradients are those of the magnetic state, whose order, uneven filling of the orbitals or slight distortion can give a site a gradient or an asymmetry that the structure's symmetry forbids. Where it makes a site's atoms differ, the largest is given. An NQR line leaves out the hyperfine field of that order, which would split it."], "caution": "Some of these results are doubtful; see the notes after them.", "values": {"sites": {"La1": {"Vzz_1e21_V_per_m2": 1.76, "asymmetry": 0.74, "isotope": "139La", "quadrupole_coupling_size_MHz": 8.76, "highest_NQR_line_MHz": 1.77}, "La2": {"Vzz_1e21_V_per_m2": 2.1, "asymmetry": 0.21, "isotope": "139La", "quadrupole_coupling_size_MHz": 10.5, "highest_NQR_line_MHz": 2.24}, "La3": {"Vzz_1e21_V_per_m2": 2.12, "asymmetry": 0.02, "isotope": "139La", "quadrupole_coupling_size_MHz": 10.6, "highest_NQR_line_MHz": 2.26}, "Ga1": {"Vzz_1e21_V_per_m2": 3.0, "asymmetry": 0.89, "Vzz_axis": "along a", "isotope": "69Ga", "quadrupole_coupling_size_MHz": 12.4, "highest_NQR_line_MHz": 6.97}, "Ga2": {"Vzz_1e21_V_per_m2": 0.38, "asymmetry": 0.61, "Vzz_axis": "along a", "isotope": "69Ga", "quadrupole_coupling_size_MHz": 1.59, "highest_NQR_line_MHz": 0.841}, "Ga3": {"Vzz_1e21_V_per_m2": -1.04, "asymmetry": 0.28, "Vzz_axis": "along a", "isotope": "69Ga", "quadrupole_coupling_size_MHz": 4.3, "highest_NQR_line_MHz": 2.18}, "Si": {"Vzz_1e21_V_per_m2": -2.08, "asymmetry": 0.3}}}, "structure": {"cell": {"a": 4.197, "b": 4.519, "c": 19.041}, "sites": [["La", "2a", 0, 0, 0], ["La", "2a", 0, 0, 0.3694], ["La", "2b", 0, 0.5, 0.6813], ["Ga", "2a", 0, 0, 0.5462], ["Ga", "2a", 0, 0, 0.8207], ["Ga", "2b", 0, 0.5, 0.248], ["Si", "2b", 0, 0.5, 0.1199]], "relaxed_in": "r²SCAN", "starting_structure": "a calculated one from the Alexandria database"}, "ground_state": {"method": "r²SCAN", "program": "dft", "energy_above_hull_meV_per_atom": 25, "magnetic_order": "ferromagnetic", "kind_of_order_is_decided_in_this_method": false}, "notes_on_the_results": {"notes": ["By Löwdin's projections in the DFT code, Ga1's p orbital along the axis of Vzz holds 0.69 electrons, and the two across it 0.85 each on average; Ga2's p orbital along the axis of Vzz holds 0.73 electrons, and the two across it 0.83 each on average; Ga3's p orbital along the axis of Vzz holds 0.77 electrons, and the two across it 0.79 each on average. These counts move charge from anions to cations, so they compare only between sites with like neighbours, and to about 0.03 electron. In our tests an imbalance of under 0.2 electron followed the gradient poorly.", "Where the asymmetry is near 1, Vzz's sign and axis say little.", "The remaining notes are on the crystal's structure and ground state.", "The magnetic order is undecided, since a rougher run with opposed spins, which are slight within the atomic spheres, ended near or below parallel spins and wasn't followed up. DFT often gives a metal weak moments that the real one lacks, so this one's may not be real."]}, "run_times": {"this_property": ["r²SCAN single point with electric field gradients (7 atoms, 2,352 k-points, spin-polarised): 5.1 min on 16 vCPUs (Intel Xeon).", "r²SCAN single point with electric field gradients on a coarser k-mesh as a check (7 atoms, 1,125 k-points, spin-polarised): 5.8 min on 4 vCPUs (Intel Xeon).", "r²SCAN single point, 2 runs (7 atoms, 512 k-points, spin-polarised): 57 s to 2.6 min each on 16 vCPUs (AMD EPYC).", "Together these used 2.7 vCPU-hours."]}}